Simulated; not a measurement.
{"formula": "HfSi2", "space_group": "Cmcm", "property": "dilute substitutional solute", "of": {"solute": "Rh"}, "method": {"name": "r²SCAN supercell, relaxed in a fixed cell and corrected for its strain", "program": "dft", "known_error": "In pure non-magnetic metals, plain r²SCAN missed 22 measured heats of solution by 0.13 eV on average and up to 0.5, 32 changes of volume by 0.6 Å³ and up to 3.8, with transition metals' the worst, and 18 bindings with a vacancy by 0.07 eV and up to 0.2, and all three heats at saturation were 0.3 to 0.7 eV too high; no compound was checked."}, "notes": ["One atom of Rh took the place of one of Si or Hf in a supercell of 54 atoms that repeats every 9.8 Å, and the atoms were relaxed in the fixed cell. Each of three unlike sites was calculated.", "An element's sites are numbered in the order in which the structure lists them.", "The values leave out spin–orbit coupling."], "values": {"replaces": "Si", "site": ["Si", "4c", 0, 0.7498, 0.25], "heat_of_solution_from_its_element_eV": -0.67, "chemical_potential_of_the_replaced_atom_for_that_heat_from_its_element_eV": 0.0, "heat_of_solution_at_saturation_eV": 1.06, "change_of_volume_Å3_per_solute_atom": 0.7}, "structure": {"cell": {"a": 3.655, "b": 14.587, "c": 3.642}, "sites": [["Hf", "4c", 0, 0.1058, 0.25], ["Si", "4c", 0, 0.4468, 0.25], ["Si", "4c", 0, 0.7498, 0.25]], "relaxed_in": "r²SCAN", "starting_structure": "a measured one from the Crystallography Open Database"}, "ground_state": {"method": "r²SCAN", "program": "dft", "energy_above_hull_meV_per_atom": 10, "magnetic_order": "none"}, "notes_on_the_results": {"notes": ["Its heat of solution on Si2 is −0.67 eV, counted from fcc Rh (space group Fm-3m), so dissolving it gives off heat. That is for the growth of the host that favours the solute most, with a chemical potential, counted from the element at 0 K, of 0.00 eV for Si, in equilibrium with elemental Si. The heat would be −0.29 eV on Si1 and −0.02 eV on Hf, in the growth that favours each. At saturation the heat on Si2 is 1.06 eV, with chemical potentials, counted from the elements at 0 K, of −1.72 eV for Rh and 0.00 eV for Si, in equilibrium with elemental Si and solid Rh₃Si₄ from the Materials Project. The higher the heat at saturation, the less dissolves.", "With the Rh on Si2, relaxing moves the nearest atoms: 4 Si by 0.07 Å inwards; 4 Hf by 0.05 Å outwards on average. The Rh ends 0.04 Å off the site, and as nearest neighbours has 4 Si at 2.51 Å and 4 Hf at 2.81 to 2.86 Å. By the cell's stress and the host's bulk modulus, each atom of Rh would swell the crystal by 0.7 Å³, or 4% of a mean atom's volume. The Rh has next to no moment.", "On Si1 the Rh would change the volume by +4.9 Å³, and has 2 Si at 2.31 Å and 4 Hf at 2.74 Å. On Hf it would change the volume by −1.1 Å³, ends 0.76 Å off the site, and has 6 Si at 2.32 to 2.66 Å.", "No site between the atoms was calculated. Each cell was relaxed again after the Rh had been pushed 0.3 Å off its place, so that no symmetry could hold it. That gained no more than 0.02 eV. A lower form may still have been missed. Zero-point motion and the entropy of vibrations are left out."]}, "run_times": {"this_property": ["Choice of a supercell: 4 s on 16 vCPUs (AMD EPYC).", "r²SCAN single point (6 atoms, 1,620 k-points): 50 s on 4 vCPUs (Intel Xeon 6975P-C).", "r²SCAN single point, 8 runs: from 24 s (6 atoms, 1,620 k-points) to 4.7 min (54 atoms, 180 k-points) on 16 vCPUs (AMD EPYC), summing to 18 min.", "r²SCAN relaxation in a fixed cell, 9 runs (54 atoms, 3×3×3 k-mesh): from 50 s (4 steps) to 95 s (5 steps) on 16 vCPUs (AMD EPYC), summing to 12 min.", "Together these used 8.0 vCPU-hours.", "Its runs, timed or not, include those on the perfect crystal, but not any shared ones behind its elements' energies and its competing phases."]}}